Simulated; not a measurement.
{"formula": "Y4BiAs3", "space_group": "P6_3/mmc", "property": "relaxed structure and formation energy", "method": {"name": "r²SCAN+rVV10", "program": "dft"}, "notes": ["A learned potential took the relaxation's first steps, and DFT finished it. No distortion of lower symmetry was looked for, except any that an order of spins or orbitals brings, so the crystal may be unstable against one.", "The values with spin–orbit coupling rest on a further run, with no atom moved. All the others leave it out.", "The hull is built from a list of measured and predicted phases of these elements, in the same method. Most of those were relaxed by a learned potential and then loosely by DFT, which in a few left the potential's cell as it was.", "In our tests the cohesive energies of 22 transition metals missed by 0.4 eV per atom on average, and a compound carries its elements' errors in proportion.", "Without spin–orbit coupling, which lowers free atoms of Tl, Pb, Bi and Po, the cohesive energy is too high.", "The states at the Fermi level are averaged over about 0.1 eV.", "A label such as Y1 counts that element's sites, in the structure's order.", "The formation energy is relative to hcp Y (ferromagnetic in r²SCAN+rVV10, unlike the real metal; the moments lower that metal by about 40 meV per Y atom), rhombohedral Bi and grey As.", "Our list of phases has no other structure of this formula, so none was compared."], "structure": {"cell": {"a": 4.157, "c": 27.838}, "sites": [["Y", "4e", 0, 0, 0.1767], ["Y", "4f", "1/3", "2/3", 0.059], ["Bi", "2c", "1/3", "2/3", 0.25], ["As", "2a", 0, 0, 0], ["As", "4f", "1/3", "2/3", 0.6197]], "relaxed_in": "r²SCAN+rVV10", "before_relaxation": {"source": "a calculated one from the Alexandria database", "space_group": "P6_3/mmc", "cell": {"a": 4.173, "c": 28.062}, "sites": [["Y", "4e", 0, 0, 0.1758], ["Y", "4f", "1/3", "2/3", 0.0586], ["Bi", "2c", "1/3", "2/3", 0.25], ["As", "2a", 0, 0, 0], ["As", "4f", "1/3", "2/3", 0.6194]]}}, "values": {"formation_energy_eV_per_atom": -1.635, "energy_above_hull_meV_per_atom": 23, "cohesive_energy_eV_per_atom": 5.27, "band_gap_eV": 0.0, "states_at_fermi_level_per_eV_per_atom": 0.2, "unenhanced_sommerfeld_coefficient_mJ_per_K2_per_mol_of_atoms": 0.47, "density_g_per_cm3": 6.29, "volume_Å3_per_atom": 26.04, "magnetic_order": "none", "formation_energy_with_spin_orbit_eV_per_atom": -1.636, "band_gap_with_spin_orbit_eV": 0.0, "states_at_fermi_level_with_spin_orbit_per_eV_per_atom": 0.21, "dimensions_of_bonding": 3, "is_polar": false, "nearest_neighbours_Å": {"Y–As": 2.88, "Y–Bi": 3.15}, "neighbours": {"Y1": "3 As at 2.88 Å and 3 Bi at 3.15 Å", "Y2": "6 As (3 at 2.91 and 3 at 2.94 Å) [YAs₆ octahedron]", "Bi": "6 Y at 3.15 Å [trigonal prism]", "As1": "6 Y at 2.91 Å", "As2": "6 Y (3 at 2.88 and 3 at 2.94 Å)"}, "lowest_mixture_of_other_formulas": [{"formula": "YAs", "space_group": "Fm-3m", "share_of_atoms": 0.75, "formation_energy_eV_per_atom": -1.831, "structure_is_from": "the Materials Project"}, {"formula": "YBi", "space_group": "Fm-3m", "share_of_atoms": 0.25, "formation_energy_eV_per_atom": -1.141, "structure_is_from": "the Materials Project"}], "energy_above_that_mixture_meV_per_atom": 23}, "notes_on_the_results": {"notes": ["Through its 3 As, Y1 shares edges with 3 Y, and corners with 9 Y (Y–As–Y 92 to 178°). Through its 6 As, Y2 shares edges with 12 Y, and corners with 6 Y (Y–As–Y 178 to 180°). That count leaves out Bi.", "No lower state came from starting with parallel or opposed spins.", "Its electrons could fill whole bands, but these overlap the next by at least 1.28 eV."], "on_the_method": {"known_error": "On compounds with a large volume per atom in our tests, it missed measured formation enthalpies by 0.06 eV per atom and volumes by 1.7% on average. Its competing phases and elements may have used any of our builds. Put on one zero, their energies agreed within 0.13 meV per atom in nine of ten, but about one magnetic run in fifty ended in another state."}}, "run_times": {"relaxation_and_ground_state": ["The learned potential PET-MAD, first guess at the structure, which DFT may not use (16 atoms): 12 s on 4 vCPUs (AMD EPYC).", "r²SCAN+rVV10 single point, 2 runs (16 atoms): 18 s (162 k-points, light settings) and 21 s (36 k-points, spin-polarised) on 4 vCPUs (AMD EPYC).", "r²SCAN+rVV10 single point, 7 runs: from 9 s (16 atoms, 200 k-points, light settings) to 49 s (32 atoms, 100 k-points, spin-polarised, light settings) on 16 vCPUs (AMD EPYC), summing to 2.0 min.", "r²SCAN+rVV10 relaxation (16 atoms, 162 k-points, 5 steps): 15 s on 16 vCPUs (AMD EPYC).", "r²SCAN+rVV10 single point with band energies (16 atoms, 200 k-points, bands at 78 k-points): 25 s on 16 vCPUs (AMD EPYC).", "r²SCAN+rVV10 single point with density of states (16 atoms, 98 k-points, 784-point k-mesh for the density of states): 17 s on 16 vCPUs (AMD EPYC).", "r²SCAN+rVV10+SOC single point with density of states (16 atoms, 98 k-points, 784-point k-mesh for the density of states): 42 s on 16 vCPUs (AMD EPYC).", "Together these used 62 vCPU-minutes."]}}